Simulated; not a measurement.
{"formula": "Au3Sb", "space_group": "Pm-3m", "property": "Mössbauer parameters", "of": {"nucleus": "197Au"}, "method": {"name": "r²SCAN", "program": "dft", "known_error": "Those of linear gold(I) were 11 to 38% too small, and those of square-planar gold(III) up to 1.9 mm/s off, most of all where the measured one is near zero."}, "notes": ["Spin–orbit coupling is left out, which can move the gradients at and beside Au and Sb. In our tests it moved some heavy elements' by next to nothing, and Bi's in Bi₂Se₃ by over half."], "values": {"sites": {"Au": {"isomer_shift_mm_per_s": null, "quadrupole_splitting_mm_per_s": -0.63, "Vzz_1e21_V_per_m2": -5.9, "asymmetry": 0, "Vzz_axis": "along ⟨100⟩"}}}, "structure": {"cell": {"a": 4.269}, "sites": [["Au", "3c", 0, 0.5, 0.5], ["Sb", "1a", 0, 0, 0]], "relaxed_in": "r²SCAN", "starting_structure": "a calculated one from the Alexandria database"}, "ground_state": {"method": "r²SCAN", "program": "dft", "energy_above_hull_meV_per_atom": 144, "magnetic_order": "none"}, "notes_on_the_results": {"notes": ["The parameters are for atoms at rest. Velocities are for the γ ray of 77.3 keV. The splitting has the sign of eQVzz, for the ground level's tabulated quadrupole moment Q of +547 mb (Stone, IAEA, INDC(NDS)-0833, 2021).", "At Au the isomer shift comes out as −0.26 mm/s.", "By Löwdin's projections in the DFT code, Au's d orbitals hold 9.75 electrons, and dxy + dx²−y² − (dxz + dyz)/2 − dz² is −0.03, with z along the axis of Vzz. These counts move charge from anions to cations, so they compare only between sites with like neighbours, and to about 0.03 electron. A positive imbalance makes Vzz more positive, but uneven p orbitals, which aren't counted, often outweigh it.", "The isomer shift is against a source in Pt, from the density at the nucleus by a straight line that is fitted to the measured shifts of 12 sites. It misses those by nearly a fifth of their range, so the shift isn't given as a value.", "The remaining notes are on the crystal's structure and ground state.", "Another structure of this formula, one from Alexandria in space group Pnma, lies 74 meV per atom below the crystal."]}, "run_times": {"this_property": ["r²SCAN single point with electric field gradients (4 atoms, 13,500 k-points): 59 s on 4 vCPUs (Intel Xeon).", "r²SCAN single point with electric field gradients on a coarser k-mesh as a check (4 atoms, 5,324 k-points): 12 s on 4 vCPUs (Intel Xeon).", "r²SCAN single point (4 atoms, 2,916 k-points): 18 s on 4 vCPUs (Intel Xeon).", "Together these used 5.9 vCPU-minutes."]}}